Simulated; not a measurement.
{"formula": "Sc2AsTe", "space_group": "R-3m", "property": "electron–phonon coupling and superconductivity", "method": {"name": "Harmonic phonons and their coupling to the electrons by linear response in r²SCAN, without spin–orbit coupling, and then the isotropic Eliashberg equations, with an assumed μ* of 0.13, the conventional value (arXiv:cond-mat/9604124), which we take at the phonons' root mean square energy", "program": "dft", "known_error": "In our tests on 39 superconductors it gave 0.3 to 5.5 times the measured transition temperature, and typically 1.3 times, on 20 its λ was typically 1.5 times the value inferred from experiment, and a few metals that hardly superconduct, or don't, got transitions of up to 12 K."}, "notes": ["The mesh of phonons stands for a supercell 11 Å wide. The electrons' smearing of 0.4 eV, with which the phonons were calculated, can hide a weak charge-density wave. For the sums over the Fermi surface, the phonons and their coupling were interpolated onto a much denser mesh.", "A transition temperature of zero means that none was found down to 0.1 K."], "caution": "Some of these results are doubtful; see the notes after them.", "values": {"electron_phonon_coupling_lambda": 0.26, "lambda_by_the_element_that_moves": {"Sc": 0.15, "As": 0.05, "Te": 0.05}, "three_lowest_branches_share_of_lambda_percent": 21, "most_strongly_coupled_share_of_the_zone_that_gives_half_of_lambda_percent": 44, "superconducting_temperature_K": 0.0, "superconducting_temperature_at_other_mu_star_K": {"0.10": 0, "0.16": 0}, "superconducting_temperature_anisotropic_K": 0.0, "sommerfeld_coefficient_with_phonon_enhancement_mJ_per_K2_per_mol_of_formula_units": 5.7, "states_of_both_spins_at_fermi_level_per_eV_per_atom": 0.48, "plasma_energy_eV": 3.7, "root_mean_square_fermi_speed_1e6_m_per_s": 0.51, "coupling_weighted_logarithmic_mean_phonon_energy_meV": 20, "coupling_weighted_root_mean_square_phonon_energy_meV": 22, "lambda_times_mean_square_phonon_energy_meV2": 120, "phonon_energy_below_which_half_of_lambda_lies_meV": 22, "highest_phonon_energy_meV": 32}, "structure": {"cell": {"a": 3.982, "c": 20.041}, "sites": [["Sc", "6c", 0, 0, 0.2621], ["As", "3a", 0, 0, 0], ["Te", "3b", 0, 0, 0.5]], "relaxed_in": "r²SCAN", "starting_structure": "a calculated one from the Alexandria database"}, "ground_state": {"method": "r²SCAN", "program": "dft", "energy_above_hull_meV_per_atom": 38, "magnetic_order": "none"}, "notes_on_the_results": {"notes": ["With an eighth of the points on the mesh for the Fermi surface, λ comes out 1% lower. The full mesh's density of states is within 3% of the converged one. The phonons' own mesh wasn't refined. At q = (0, 0, 1.5) and q = (0.5, 0, 0.5) in the reciprocal axes of the cell that is given, where a distortion would double the primitive cell, the phonons are merely interpolated, so an instability there could be missed.", "The remaining notes are on the crystal's structure and ground state.", "The crystal lies 38 meV per atom above another structure of this formula, one built by analogy with a form of Sc₂AsSe, in space group P6_3/mmc."]}, "run_times": {"this_property": ["r²SCAN single point (4 atoms, 108 k-points): 5 s on 4 vCPUs (Intel Xeon).", "r²SCAN relaxation (4 atoms, 500 k-points, 3 steps): 11 s on 4 vCPUs (Intel Xeon).", "r²SCAN relaxation (4 atoms, 2,704 k-points, 3 steps): 7 s on 16 vCPUs (Intel Xeon).", "r²SCAN DFPT electron–phonon coupling with its ground state, Boltzmann resistivity and Eliashberg equations (4 atoms, 432 k-points, 16-point q-mesh, 8,192-point fine k- and q-mesh): 14 min on 16 vCPUs (AMD EPYC).", "Together these used 3.8 vCPU-hours."]}}